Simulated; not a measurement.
{"material": "amorphous SiO₂/largely crystalline HfO₂ with an oxide layer of 75% Ho and 25% Ge", "family": "dipole layers between amorphous silica and largely crystalline hafnia", "design": {"dopant": "Ho", "codopant": "Ge", "share": 25}, "added_cations_1e14_per_cm2": {"Ge": 1.81, "Ho": 5.44}, "method": "Learned potentials made this structure. NEP89 quenched the two films, and PET-MAD relaxed them, and then, with every mass set to 25 u, melted the middle of the stack at 5000 K, held it at 3200 K for 4.5 ps, cooled it to 1400 K in 9 ps and then to 100 K, and relaxed it. r²SCAN in our DFT code at 500 eV (PAW, Γ point, dipole correction) then relaxed it for up to 12 steps, towards 0.12 eV/Å. Atoms tagged 0 stayed where the potentials put them, and those tagged 2 moved as one body. The undoped stacks' and crystalline oxides' values were calculated beforehand in our DFT code, with the same PAW files. A threshold shift is the vacuum step of a blank, which is the same stack with a layer of HfO₂, less this stack's. The learned potential is poor for open 4f shells, so it melted Y in place of Ho, and only the DFT relaxation tells the two apart. There Ho is trivalent, with its 4f electrons held in the core, so their levels are left out of the gap.", "check_against_measurements": "This method missed its check: for six elements, differences between mean shifts were 0.32 V off, where 0.25 was allowed and predicting no change gives 0.44. That supports a large change's direction, and not its size. The other quantities are unchecked. No measured shift was compared for Ge. No measured shift was compared for Ho.", "limits": "There is no silicon channel, gate metal or fixed charge, and the layer was put at the interface by hand. The potentials have no explicit long-range electrostatics. PET-MAD's energies favour large dipoles more than r²SCAN's do, so it probably exaggerates differences between layers. The slab's free faces can set its gap. The melt's height is fixed by an assumed volume for each oxide, which the added thickness mostly repeats.", "note": "This is one small glass. Its step scatters from glass to glass by 0.6 to 1.2 V, depending on the layer, so only the mean of many is a prediction. A state's shares are as our DFT code divides it among the atoms, and another division would give other shares.", "caution": "Some of these results are doubtful; see the notes after them.", "zero_of_the_shifts": "The blank only adds HfO₂ to HfO₂, which should shift nothing, yet its vacuum step lies 0.26 ± 0.05 V from that of the stack with no layer, for an unknown cause. So the zero of these shifts is unsure by about that much, and those from the blank were mostly more negative than the measured ones.", "threshold_shift_of_all_cells_V": {"mean": -0.332, "standard_error": 0.077, "cells": 127, "mean_from_the_stack_with_no_layer": -0.067}, "r2SCAN": {"vacuum_step_hafnia_less_silica_eV": -0.046, "slab_gap_eV": 4.496, "highest_filled_state_shares": {"Si": 0.0, "O": 0.95, "Hf": 0.05, "Ho": 0.0, "Ge": 0.0}, "lowest_empty_state_shares": {"Si": 0.02, "O": 0.54, "Hf": 0.37, "Ho": 0.06, "Ge": 0.01}, "threshold_shift_V": -0.351, "largest_force_left_eV_per_angstrom": 0.113, "dopants": {"Ge": {"effective_coordination_number": 4.29, "oxygen_bond_angstrom": 1.783, "share_of_its_oxygens_on_Si": 0.38, "share_of_its_oxygens_on_Hf": 0.25}, "Ho": {"effective_coordination_number": 5.4, "oxygen_bond_angstrom": 2.261, "share_of_its_oxygens_on_Si": 0.41, "share_of_its_oxygens_on_Hf": 0.52}}, "Si_O_Si_bridges": 43, "oxygens_on_one_Si": 10, "O_O_bonds": 0}, "structure_from_the_learned_potentials": {"cell_angstrom": [10.5, 10.5, 30.0], "elements": "Si O O Si Si Si Si O O Si Si O Si O O O O O O Si O O Si O O O O Si O Si O Si O O O O O O Si O O O Si O Si O Si Si O Si O Si Si O O Si O O O O O O O Si O Si O O O O O O O O O O Hf O O O O O O Hf Hf O Hf Hf Hf Hf O Hf O O Hf Hf Hf O O O O O O Hf Hf O O O O O O O Hf O O Hf O O O O O Hf O Hf O O O O O O O Hf O Hf O Hf Hf O O O Hf O Hf Hf Ho O O O O O O O Ho Ho O O Ge O Ho Ge O Ho Ho O O", "tags": "111001111100101010001101100110101000101010111000011100101001101101110101111211211211111112111211211121221121112122111221211122121221121121112211111111111111111111111", "positions_angstrom": [[9.73, 9.878, 13.81], [3.98, 4.162, 10.8], [4.494, 6.688, 11.428], [3.596, 3.694, 6.591], [5.059, 10.08, 8.411], [8.241, 2.121, 11.848], [3.34, 5.53, 11.393], [8.11, 9.837, 13.979], [9.817, 2.212, 12.15], [2.652, 9.124, 12.803], [6.963, 6.134, 8.178], [6.933, 4.547, 8.469], [9.206, 9.998, 10.904], [4.485, 0.013, 5.201], [7.382, 2.088, 13.209], [4.47, 0.942, 7.715], [2.396, 9.886, 11.361], [0.477, 1.61, 7.858], [4.698, 9.013, 7.263], [1.615, 8.083, 7.05], [2.892, 5.301, 12.92], [10.271, 5.873, 9.297], [4.222, 6.594, 6.544], [0.311, 4.622, 11.54], [7.863, 3.309, 10.809], [10.227, 4.294, 7.2], [6.672, 10.283, 8.578], [5.147, 7.535, 12.618], [3.644, 10.024, 16.65], [5.058, 1.201, 6.198], [7.976, 0.572, 11.276], [3.952, 9.093, 5.799], [10.077, 0.079, 9.705], [4.401, 7.62, 5.263], [2.312, 8.982, 5.841], [0.42, 6.954, 6.978], [1.956, 7.712, 12.96], [8.428, 6.353, 7.476], [4.139, 3.092, 9.605], [5.656, 6.439, 7.286], [10.1, 9.745, 12.235], [4.059, 3.789, 8.139], [3.491, 0.467, 10.819], [3.172, 1.794, 9.963], [7.115, 3.204, 9.357], [4.502, 2.638, 5.747], [7.608, 0.792, 7.679], [0.862, 3.185, 7.675], [8.03, 2.126, 8.55], [7.554, 7.45, 10.943], [10.239, 0.855, 14.351], [0.885, 5.005, 10.116], [9.959, 5.845, 7.716], [2.048, 3.235, 6.575], [8.547, 8.623, 10.454], [10.395, 0.1, 8.112], [6.832, 6.956, 9.572], [1.39, 3.783, 9.102], [3.802, 5.15, 5.943], [4.498, 10.022, 9.94], [4.319, 8.926, 12.993], [8.996, 0.065, 7.25], [2.659, 7.744, 15.454], [2.92, 1.33, 13.604], [0.916, 9.347, 7.851], [0.071, 2.252, 13.593], [5.674, 2.544, 9.71], [6.477, 8.237, 11.98], [6.688, 1.162, 6.362], [2.191, 5.964, 10.349], [2.917, 7.122, 7.459], [8.21, 6.329, 11.83], [1.6, 0.918, 20.574], [9.843, 9.253, 17.502], [10.008, 9.699, 19.978], [6.818, 0.279, 24.799], [7.565, 6.352, 16.78], [6.218, 0.602, 15.408], [8.747, 6.056, 23.159], [1.336, 3.727, 20.221], [0.454, 3.542, 17.225], [10.012, 4.015, 22.418], [6.03, 2.668, 17.238], [9.799, 0.649, 18.464], [8.206, 3.772, 19.264], [3.936, 10.306, 20.836], [5.077, 3.184, 18.951], [5.919, 6.731, 19.913], [0.282, 2.385, 21.42], [5.345, 5.856, 23.669], [8.337, 4.308, 17.346], [5.632, 2.393, 21.989], [4.583, 7.445, 18.613], [3.658, 9.447, 23.627], [6.187, 10.413, 19.953], [10.369, 5.937, 21.711], [7.684, 7.634, 22.453], [2.233, 8.807, 18.594], [8.791, 1.365, 16.875], [7.628, 10.219, 18.671], [6.73, 4.857, 24.643], [0.69, 6.992, 19.984], [0.45, 7.556, 22.923], [5.578, 9.898, 23.609], [2.642, 6.995, 19.379], [6.474, 8.499, 20.782], [7.491, 2.722, 22.71], [6.27, 6.142, 21.865], [5.959, 3.846, 14.512], [3.48, 7.466, 21.18], [2.069, 2.519, 22.544], [4.099, 2.548, 20.65], [2.822, 0.59, 22.372], [6.143, 7.926, 23.779], [9.179, 5.127, 20.142], [9.556, 7.831, 19.028], [6.355, 4.716, 19.404], [6.463, 0.311, 21.992], [4.703, 4.142, 22.646], [9.107, 7.633, 21.065], [3.591, 6.587, 24.171], [2.95, 4.115, 21.551], [1.216, 0.69, 17.85], [2.818, 0.153, 19.101], [8.626, 9.313, 23.07], [9.97, 0.847, 22.514], [3.643, 4.925, 19.666], [8.982, 2.443, 24.748], [6.584, 2.179, 20.061], [1.918, 5.682, 22.137], [4.538, 1.333, 23.196], [1.98, 3.965, 18.332], [5.654, 5.747, 16.55], [8.26, 0.971, 23.63], [3.739, 1.86, 14.839], [10.259, 9.314, 21.925], [8.384, 4.098, 23.844], [9.468, 2.206, 19.807], [3.423, 2.678, 17.78], [6.783, 8.115, 16.239], [2.541, 7.714, 22.927], [1.536, 9.646, 22.675], [4.647, 1.273, 16.511], [10.272, 5.097, 16.253], [1.388, 9.379, 16.326], [4.818, 0.673, 18.61], [10.312, 8.855, 14.866], [7.567, 7.072, 18.755], [2.334, 10.299, 13.92], [1.888, 5.834, 17.8], [4.022, 1.077, 12.319], [3.329, 5.254, 15.373], [7.625, 2.878, 15.598], [6.299, 0.188, 13.231], [0.71, 5.865, 14.635], [9.897, 3.463, 14.449], [2.352, 6.39, 14.28], [5.249, 6.745, 14.037], [4.577, 7.934, 16.476], [5.016, 5.148, 14.988], [9.671, 6.654, 17.322], [8.005, 9.876, 16.294], [9.615, 5.406, 13.079], [1.667, 2.282, 13.265], [8.512, 5.542, 15.162]]}, "structure_after_r2SCAN": {"cell_angstrom": [10.5, 10.5, 30.0], "elements": "Si O O Si Si Si Si O O Si Si O Si O O O O O O Si O O Si O O O O Si O Si O Si O O O O O O Si O O O Si O Si O Si Si O Si O Si Si O O Si O O O O O O O Si O Si O O O O O O O O O O Hf O O O O O O Hf Hf O Hf Hf Hf Hf O Hf O O Hf Hf Hf O O O O O O Hf Hf O O O O O O O Hf O O Hf O O O O O Hf O Hf O O O O O O O Hf O Hf O Hf Hf O O O Hf O Hf Hf Ho O O O O O O O Ho Ho O O Ge O Ho Ge O Ho Ho O O", "tags": "111001111100101010001101100110101000101010111000011100101001101101110101111211211211111112111211211121221121112122111221211122121221121121112211111111111111111111111", "positions_angstrom": [[9.8, 9.843, 13.727], [4.047, 4.176, 10.757], [4.53, 6.724, 11.328], [3.596, 3.694, 6.591], [5.059, 10.08, 8.411], [8.293, 2.1, 11.797], [3.394, 5.548, 11.316], [8.185, 9.769, 13.891], [9.877, 2.171, 12.044], [2.689, 9.11, 12.754], [6.963, 6.134, 8.178], [6.933, 4.547, 8.469], [9.232, 9.986, 10.858], [4.485, 0.013, 5.201], [7.473, 2.025, 13.173], [4.47, 0.942, 7.715], [2.405, 9.903, 11.332], [0.477, 1.61, 7.858], [4.698, 9.013, 7.263], [1.615, 8.083, 7.05], [2.981, 5.296, 12.841], [10.281, 5.87, 9.293], [4.222, 6.594, 6.544], [0.377, 4.603, 11.529], [7.872, 3.308, 10.8], [10.227, 4.294, 7.2], [6.672, 10.283, 8.578], [5.187, 7.543, 12.536], [3.776, 9.934, 16.522], [5.058, 1.201, 6.198], [7.998, 0.552, 11.226], [3.952, 9.093, 5.799], [10.112, 0.107, 9.694], [4.401, 7.62, 5.263], [2.312, 8.982, 5.841], [0.42, 6.954, 6.978], [2.008, 7.69, 12.868], [8.428, 6.353, 7.476], [4.162, 3.082, 9.592], [5.656, 6.439, 7.286], [10.152, 9.709, 12.151], [4.059, 3.789, 8.139], [3.507, 0.472, 10.803], [3.185, 1.797, 9.946], [7.122, 3.206, 9.353], [4.502, 2.638, 5.747], [7.608, 0.792, 7.679], [0.862, 3.185, 7.675], [8.03, 2.126, 8.55], [7.597, 7.469, 10.896], [10.272, 0.834, 14.252], [0.909, 5.011, 10.103], [9.959, 5.845, 7.716], [2.048, 3.235, 6.575], [8.574, 8.629, 10.356], [10.395, 0.1, 8.112], [6.831, 6.96, 9.558], [1.39, 3.783, 9.102], [3.802, 5.15, 5.943], [4.505, 10.016, 9.931], [4.36, 8.927, 12.924], [8.996, 0.065, 7.25], [2.733, 7.714, 15.34], [2.968, 1.32, 13.554], [0.916, 9.347, 7.851], [0.11, 2.233, 13.498], [5.69, 2.519, 9.681], [6.521, 8.266, 11.922], [6.688, 1.162, 6.362], [2.226, 5.964, 10.286], [2.917, 7.122, 7.459], [8.276, 6.363, 11.776], [1.7, 0.82, 20.394], [9.938, 9.21, 17.335], [10.084, 9.635, 19.818], [6.906, 0.181, 24.62], [7.662, 6.336, 16.609], [6.324, 0.574, 15.276], [8.836, 5.957, 22.98], [1.422, 3.616, 20.051], [0.527, 3.393, 17.077], [10.1, 3.917, 22.238], [6.139, 2.61, 17.097], [9.938, 0.586, 18.301], [8.285, 3.66, 19.051], [4.036, 10.195, 20.658], [5.162, 3.116, 18.797], [5.994, 6.652, 19.737], [0.361, 2.288, 21.253], [5.434, 5.757, 23.489], [8.447, 4.251, 17.139], [5.719, 2.309, 21.827], [4.642, 7.321, 18.421], [3.746, 9.349, 23.448], [6.284, 10.332, 19.791], [10.453, 5.839, 21.535], [7.773, 7.535, 22.273], [2.314, 8.702, 18.414], [8.857, 1.317, 16.771], [7.704, 10.106, 18.498], [6.818, 4.759, 24.463], [0.756, 6.908, 19.799], [0.538, 7.458, 22.744], [5.666, 9.8, 23.429], [2.696, 6.875, 19.184], [6.555, 8.411, 20.607], [7.58, 2.624, 22.53], [6.346, 6.048, 21.675], [6.069, 3.827, 14.35], [3.54, 7.363, 20.974], [2.158, 2.42, 22.364], [4.185, 2.45, 20.484], [2.91, 0.492, 22.192], [6.232, 7.828, 23.6], [9.251, 4.991, 19.957], [9.615, 7.784, 18.865], [6.448, 4.634, 19.231], [6.552, 0.213, 21.812], [4.792, 4.044, 22.466], [9.193, 7.535, 20.892], [3.68, 6.489, 23.991], [3.032, 4.013, 21.379], [1.347, 0.611, 17.677], [2.93, 0.038, 18.939], [8.715, 9.215, 22.891], [10.059, 0.749, 22.335], [3.701, 4.82, 19.471], [9.071, 2.344, 24.569], [6.682, 2.101, 19.899], [2.007, 5.583, 21.957], [4.626, 1.235, 23.016], [2.053, 3.828, 18.164], [5.77, 5.693, 16.408], [8.348, 0.873, 23.45], [3.788, 1.86, 14.778], [10.347, 9.219, 21.758], [8.472, 4.0, 23.664], [9.552, 2.114, 19.644], [3.531, 2.595, 17.606], [6.848, 8.094, 16.11], [2.63, 7.616, 22.747], [1.625, 9.547, 22.496], [4.743, 1.202, 16.388], [10.386, 5.03, 16.188], [1.493, 9.326, 16.202], [4.922, 0.611, 18.458], [10.435, 8.817, 14.738], [7.644, 7.006, 18.601], [2.387, 10.285, 13.881], [1.863, 5.691, 17.61], [4.068, 1.069, 12.279], [3.432, 5.242, 15.282], [7.689, 2.793, 15.475], [6.397, 0.13, 13.144], [0.792, 5.807, 14.54], [9.921, 3.44, 14.339], [2.416, 6.358, 14.194], [5.315, 6.736, 13.937], [4.668, 7.849, 16.324], [5.105, 5.1, 14.859], [9.754, 6.608, 17.2], [8.08, 9.834, 16.192], [9.664, 5.426, 13.039], [1.711, 2.26, 13.199], [8.64, 5.606, 15.023]]}, "notes_on_the_results": {"known_limit": "Where our DFT code holds a lanthanide's 4f shell in the core, it uses pslibrary's PAW files with an added f projector. That projector was set by agreement with VASP, so a repeat in VASP isn't wholly independent. "}, "run_times": ["melt and quench of 2 cells with the learned potential PET-MAD, 64 runs (165 atoms): 2,125 to 6,753 s each on 4 vCPUs (AMD EPYC, Intel Xeon).", "r²SCAN relaxation in our DFT code, 128 runs (165 atoms): 125 to 867 s each on 16 vCPUs (AMD EPYC, Intel Xeon).", "HSE06 single point in our DFT code, 4 runs (165 atoms): 452 to 1,089 s each on 16 vCPUs (AMD EPYC, Intel Xeon)."]}